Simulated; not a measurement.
{"formula": "Cs6K3AlSb4", "space_group": "P6_3/mmc", "property": "electronic permittivity and Born charges", "method": {"name": "HSE06 perturbation theory, with the ions held, on the structure from r²SCAN+rVV10", "program": "dft", "known_error": "In our tests of HSE06 on 19 crystals without moments, the electronic permittivity was typically 2% from the measured one, and at worst 35% too low."}, "notes": ["The indices and the reflectance, at normal incidence, hold well below the gap and above the vibrations, and the polarisability is by Clausius and Mossotti's relation. A single permittivity is a mean over directions, and the single index and the reflectance follow from the mean electronic permittivity. The principal indices are listed lowest first, and the birefringence is their spread.", "Tensors have x along a and y in the plane of a and b, and a Born tensor is that of the atom at its site's listed position, with a row for each direction of the field. An element's sites are numbered in the structure's order.", "The structure's stability wasn't tested in HSE06.", "The values leave out spin–orbit coupling.", "The remaining notes are on the crystal's structure and ground state.", "Without spin–orbit coupling, a narrow gap in r²SCAN+rVV10 of a compound of Sb, Te, Hg or Tl can be too wide as well as too narrow."], "caution": "Some of these results are doubtful; see the notes after them.", "values": {"electronic_permittivity": 5.9, "refractive_index": 2.43, "principal_refractive_indices": [2.254, 2.512, 2.512], "birefringence": 0.258, "reflectance_below_the_gap": 0.174, "electronic_polarisability_Å3_per_formula_unit": 88.1, "electronic_permittivity_tensor": [[6.31, 0, 0], [0, 6.31, 0], [0, 0, 5.08]], "born_charges_e": [{"site": "Cs", "mean": 1.11, "tensor": [[1.16, 0, 0], [0, 1.03, -0.23], [0, -0.1, 1.15]]}, {"site": "K", "mean": 0.93, "tensor": [[0.63, 0, 0], [0, 1.22, 0], [0, 0, 0.93]]}, {"site": "Al", "mean": 1.38, "tensor": [[2.53, 0, 0], [0, 2.53, 0], [0, 0, -0.93]]}, {"site": "Sb1", "mean": -2.77, "tensor": [[-2.89, 0, 0], [0, -2.89, 0], [0, 0, -2.53]]}, {"site": "Sb2", "mean": -2.69, "tensor": [[-2.34, 0, 0], [0, -3.64, 0], [0, 0, -2.08]]}]}, "structure": {"cell": {"a": 10.948, "c": 11.463}, "sites": [["Cs", "12k", 0.2094, 0.4188, 0.5426], ["K", "6h", 0.1193, 0.2386, 0.25], ["Al", "2c", "1/3", "2/3", 0.25], ["Sb", "2a", 0, 0, 0], ["Sb", "6h", 0.4731, 0.9462, 0.25]], "relaxed_in": "r²SCAN+rVV10", "starting_structure": "a measured one from the Crystallography Open Database"}, "ground_state": {"method": "r²SCAN+rVV10", "program": "dft", "energy_above_hull_meV_per_atom": 0, "magnetic_order": "none"}, "notes_on_the_results": {"notes": ["Where the gap without exact exchange is narrow or closed, as it is here, HSE06's electronic permittivity can be far off."]}, "run_times": {"this_property": ["HSE06 single point (28 atoms, 2×2×2 k-mesh): 33 s on 16 vCPUs (Intel Xeon).", "HSE06 DFPT permittivity and Born charges with their ground state (28 atoms, 2×2×2 k-mesh, further k-points of its own for the field's response): 5.2 min on 32 vCPUs (AMD EPYC).", "Together these used 2.9 vCPU-hours."]}}